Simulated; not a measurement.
{"property": "how strain changes a hop's barrier", "host": "zinc-blende ZnS", "formula": "ZnS", "defect": "an interstitial Li", "symbol": "Li_i", "method": "Plane-wave PAW DFT, in a supercell of 256 sites with one k-point away from Γ, Gaussian smearing of 0.01 eV and no symmetry, at 0 K and without vibrations, dispersion or spin–orbit coupling. The starts are the lowest form and the highest saddle of the lowest path for long-range travel that a search with elastic bands had found in r²SCAN, without strain and with an older build. r²SCAN relaxed the atoms to 0.005 eV/Å without strain, and to 0.01 at each strain of the series. The saddle, to twice those forces, came from a minimum-mode search that tested its curvature and order once but not its ends, and was mostly followed by relaxations across that mode and our own Newton steps along it. HSE06 and PBEsol each moved the atoms again, without strain. Each method has its own lattice and elastic constants, and its cutoff's middle is 450 eV in r²SCAN, 390 eV in HSE06 and 390 eV in PBEsol. Each relaxed cell was searched for lower electronic states. A strained one starts from the unstrained structure and magnetic order, so another form may come lower under strain. Dipoles come from the stress less the perfect supercell's, averaged over the defect's own symmetry. Charged formation energies have Kumagai and Oba's correction, with r²SCAN's static permittivity and its slope in the strain. Their dipoles take the band edge's own slope, in place of the program's estimated offset. A barrier is a plain difference of energies.", "known_error": "This kind missed its check against measurements. The main methods missed five measured migration volumes, all small, by 93% of their mean size on average. Only one was in a host with a gap, germanium, where r²SCAN has the right sign but over twice the size. No saddle's anisotropy was checked. A migration volume can depend on the supercell's size, mostly in oxides and Ge. In r²SCAN a larger supercell changed 13 of 77 migration volumes by over 10% and 0.5 Å³, with a median of 19% among those. Ten of them were among the 32 in oxides, and two among the five in Ge.", "definitions": "Strain and stress are positive in tension. The conventional cell's a lies along x and its b in the plane of x and y, and tensors are listed as xx, yy, zz, yz, xz and xy. The elastic dipole is minus the formation energy's slope in the strain, with the atoms' chemical potentials fixed. The relaxation volume is that energy's slope in the pressure, where 1 Å³ is 6.24 meV/GPa. It's the crystal's change of volume at a fixed number of sites. An atom's listed neighbours are only its nearest, and may leave out bonds that are over about a tenth longer. A charged defect's values depend on where its electrons go, and have the Fermi level tied to the valence band's top unless they name the conduction band. Where a strain splits either edge, dipoles and slopes take its mean. The barrier is the saddle's energy over the lowest form's, which needn't lie beside it, and leaves out the defect's formation. The migration dipole is the saddle's less the mean over the lowest form's orientations, and a positive migration volume means that pressure raises the barrier. Under biaxial strain the crystal is a film on the named plane with a free face, and under uniaxial stress a bar along the named direction with free sides, both by linear elasticity. Slopes are for the printed orientation under each equivalent plane or direction. The series takes at each sign the one that lowers the energy most, as if the defect could turn, and does so for the form and the saddle separately, so it gives the easiest copy of this hop, which needn't be enough for long-range travel. The barrier's slopes hold only while a strain splits the lowest form's orientations by less than kT.", "notes": ["This charge needn't be the stable one at a given Fermi level."], "host_crystal": {"space_group": "F-43m", "a_b_c_Å": {"r²SCAN": [5.39, 5.39, 5.39], "HSE06": [5.425, 5.425, 5.425], "PBEsol": [5.357, 5.357, 5.357]}, "volume_per_atom_Å3": {"r²SCAN": 19.58, "HSE06": 19.96, "PBEsol": 19.21}, "bulk_modulus_GPa": {"r²SCAN": 79, "HSE06": 75, "PBEsol": 79}, "elastic_constants_in_r²SCAN_GPa": {"C11": 107, "C12": 64, "C44": 50}, "band_gap_eV": {"r²SCAN": 2.71, "HSE06": 3.28, "PBEsol": 2.09}, "gap_under_pressure_meV_per_GPa": {"r²SCAN": 58.5, "HSE06": 63.2, "PBEsol": 54.6}}, "lowest_form": {"charge": 1, "net_spin_μB": 0, "structure_in_r²SCAN": {"point_group_within_0.04_Å": "-43m", "in_words": "One Li lies between the sites, with 4 S at 2.33 Å.", "nearest_atoms_Å": ["Li 0.00 0.00 0.00", "S -1.35 -1.35 -1.35", "S 1.35 1.35 -1.35", "S 1.35 -1.35 1.35", "S -1.35 1.35 1.35"]}, "Bader_charges_and_volumes_in_r²SCAN": "Li +0.87 e and 3.0 Å³; the perfect host's S -0.97 e and 26.1 Å³; the perfect host's Zn +0.97 e and 13.1 Å³", "elastic_dipole_eV": {"r²SCAN": [5.5, 5.5, 5.5, 0.0, 0.0, 0.0], "HSE06": [5.0, 5.0, 5.0, 0.0, 0.0, 0.0], "PBEsol": [5.4, 5.4, 5.4, 0.0, 0.0, 0.0]}, "relaxation_volume_Å3": {"r²SCAN": 11.2, "HSE06": 10.8, "PBEsol": 10.9}, "relaxation_volume_with_the_Fermi_level_at_the_conduction_band_Å3": {"r²SCAN": 20.6, "HSE06": 20.9, "PBEsol": 19.7}}, "saddle": {"charge": 1, "net_spin_μB": 0, "structure_in_r²SCAN": {"point_group_within_0.04_Å": "3m", "in_words": "One Li lies between the sites, with 3 S at 2.26 Å and 3 Zn at 2.47 Å.", "nearest_atoms_Å": ["Li 0.00 0.00 0.00", "S -0.65 0.65 2.07", "S -0.65 -2.07 -0.65", "S 2.07 0.65 -0.65", "Zn 0.80 2.19 0.80", "Zn 0.80 -0.80 -2.19", "Zn -2.19 -0.80 0.80"]}, "Bader_charges_and_volumes_in_r²SCAN": "Li +0.87 e and 3.2 Å³", "elastic_dipole_eV": {"r²SCAN": [6.2, 6.2, 6.2, 0.8, -0.8, 0.8], "HSE06": [5.6, 5.6, 5.6, 0.8, -0.8, 0.8], "PBEsol": [6.1, 6.1, 6.1, 0.9, -0.9, 0.9]}, "relaxation_volume_Å3": {"r²SCAN": 12.6, "HSE06": 12.1, "PBEsol": 12.5}, "relaxation_volume_with_the_Fermi_level_at_the_conduction_band_Å3": {"r²SCAN": 22.0, "HSE06": 22.2, "PBEsol": 21.2}}, "hop": {"largest_moves_between_its_ends": "Li by (1.4, -1.4, 1.4) Å", "barrier_eV": {"r²SCAN": 0.59, "HSE06": 0.59, "PBEsol": 0.56}, "migration_dipole_eV": {"r²SCAN": [0.7, 0.7, 0.7, 0.8, -0.8, 0.8], "HSE06": [0.6, 0.6, 0.6, 0.8, -0.8, 0.8], "PBEsol": [0.8, 0.8, 0.8, 0.9, -0.9, 0.9]}, "migration_volume_Å3": {"r²SCAN": 1.4, "HSE06": 1.3, "PBEsol": 1.5}, "slopes_of_the_barrier": {"meV_per_%_of_biaxial_strain": {"(0 0 1), (0 1 0), (1 0 0)": {"r²SCAN": -6, "HSE06": -5, "PBEsol": -6}}, "meV_per_%_of_strain_under_uniaxial_stress": {"[1 1 0], [1 0 -1], [0 1 1]": {"r²SCAN": -11, "HSE06": -10, "PBEsol": -11}, "[1 -1 0], [0 1 -1], [1 0 1]": {"r²SCAN": 5, "HSE06": 5, "PBEsol": 5}}}, "classical_rates_with_an_assumed_prefactor_of_1e13_per_s": {"at_400_°C": {"log10_of_hops_per_s": {"r²SCAN": 8.6, "HSE06": 8.6, "PBEsol": 8.8}, "factor_at_1_GPa_of_pressure": {"r²SCAN": 0.86, "HSE06": 0.87, "PBEsol": 0.85}, "range_of_the_methods_in_decades": 0.3}}}, "agreement_of_the_methods": "Each of the defect's volumes and slopes has 3 methods. Of the 6 that aren't close to zero, they agree on every sign, and their range is a median 5% of the largest size.", "series_in_r²SCAN": {"hydrostatic_pressure": {"volume_change_%": [-1.5, 0.0, 1.5], "pressure_GPa": [1.22, 0.0, -1.14], "lowest_form": {"mean_distance_from_Li_to_its_4_nearest_S_Å": [2.323, 2.333, 2.343]}, "saddle": {"mean_distance_from_Li_to_its_3_nearest_S_Å": [2.25, 2.26, 2.27]}, "barrier_eV": [0.602, 0.591, 0.581]}, "biaxial_strain_on_(0 0 1)_unless_another_is_named": {"strain_%": [-2.0, -1.0, 0.0, 1.0, 2.0], "stress_GPa": [-2.03, -0.98, 0.0, 0.92, 1.78], "volume_change_per_unit_strain": 0.8, "lowest_form": {"mean_distance_from_Li_to_its_4_nearest_S_Å": [2.322, 2.328, 2.333, 2.339, 2.344]}, "saddle": {"mean_distance_from_Li_to_its_3_nearest_S_Å": [2.246, 2.255, 2.26, 2.265, 2.27]}, "barrier_eV": [0.599, 0.596, 0.591, 0.584, 0.576]}, "uniaxial_stress_along_[1 1 0]_unless_another_is_named": {"strain_%": [-1.0, 0.0, 1.0], "stress_GPa": [-0.99, 0.0, 0.96], "volume_change_per_unit_strain": 0.41, "lowest_form": {"mean_distance_from_Li_to_its_4_nearest_S_Å": [2.33, 2.333, 2.336]}, "saddle": {"direction": ["[1 -1 0]", null, "[1 1 0]"], "mean_distance_from_Li_to_its_3_nearest_S_Å": [2.259, 2.26, 2.264]}, "barrier_eV": [0.585, 0.591, 0.58]}}, "run_times": ["r²SCAN relaxation and search for lower states of the perfect supercell, in the DFT code (256 atoms): 191 s on 32 vCPUs (AMD EPYC).", "r²SCAN relaxation and search for lower states, in the DFT code (257 atoms): 265 s on 32 vCPUs (Intel Xeon).", "r²SCAN relaxations and searches for lower states under strain of the perfect supercell, in the DFT code, 4 runs (256 atoms): 303 to 923 s each on 32 vCPUs (AMD EPYC, Intel Xeon).", "r²SCAN relaxations and searches for lower states under strain, in the DFT code (257 atoms): 1,183 s on 32 vCPUs (AMD EPYC).", "r²SCAN saddle search and search for lower states, in the DFT code (257 atoms): 709 s on 32 vCPUs (AMD EPYC).", "r²SCAN saddle searches and searches for lower states under strain, in the DFT code (257 atoms): 2,037 s on 32 vCPUs (Intel Xeon).", "HSE06 relaxation and search for lower states of the perfect supercell, in the DFT code (256 atoms): 50 s on one H200.", "HSE06 relaxation and search for lower states, in the DFT code (257 atoms): 57 s on one H100.", "HSE06 saddle search and search for lower states, in the DFT code (257 atoms): 74 s on one H100.", "PBEsol relaxation and search for lower states of the perfect supercell, in the DFT code (256 atoms): 278 s on 16 vCPUs (Intel Xeon).", "PBEsol relaxation and search for lower states, in the DFT code (257 atoms): 635 s on 16 vCPUs (Intel Xeon).", "PBEsol saddle search and search for lower states, in the DFT code (257 atoms): 336 s on 16 vCPUs (AMD EPYC 9755)."]}